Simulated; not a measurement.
{"formula": "Tb3Rh3Ga8", "space_group": "Immm", "property": "optical response and colour of a metal", "method": {"name": "r²SCAN", "program": "our DFT code", "known_error": "In our tests on 21 metals, its reflectance near 633 nm missed the measured one by 4 percentage points in the median, but by 19 to 28 in copper, TiN and AuAl₂, and in an earlier test by 38 in VN."}, "notes": ["The spectrum is that of independent particles, without local fields or spin–orbit coupling. The free electrons' damping isn't calculated, but taken as 0.1 eV. The transitions between bands are smeared by 0.1 eV, and their lifetimes, which would smooth peaks and dips, are left out.", "A reflectance is a flat surface's at normal incidence, and the colour is that of its mirror reflection in daylight. They and ε are means over polarisations. The film is free-standing and has that mean ε, and the sunlight is AM1.5G. The sphere is far smaller than the wavelength, and a value for a range is a mean over photon energy. The dip is the lowest clear local minimum from 390 to 750 nm, and its place is only rough.", "The 4f electrons of Tb are held in the core, so every transition from or to them is missing.", "The lowest plasmon is taken as the first energy at which ε₁ rises through zero with an ε₂ under 2, or under 5 if that zero is sharp. The strongest peak of energy loss can lie far higher. Over 8 eV ε₁ often grazes zero, so the plasmon can be many eV wide, and another zero could have counted. Its energy hasn't been tested against measurement.", "The remaining notes are on the crystal's structure and ground state.", "Tb is calculated as trivalent, with its 4f electrons held in the core, so their moment and levels are left out. Its PAW file is pslibrary's, regenerated with an added f projector that was set by agreement with VASP."], "structure": {"cell": {"a": 4.172, "b": 9.742, "c": 12.286}, "sites": [["Tb", "2a", 0, 0, 0], ["Tb", "4i", 0, 0, 0.3294], ["Rh", "2d", 0.5, 0, 0.5], ["Rh", "4h", 0, 0.2217, 0.5], ["Ga", "8l", 0, 0.2824, 0.1221], ["Ga", "8l", 0, 0.3691, 0.3301]], "relaxed_in": "r²SCAN", "starting_structure": "a calculated one from the Materials Project"}, "values": {"unscreened_plasma_energy_of_free_electrons_eV": 3.14, "least_unscreened_plasma_energy_over_polarisations_eV": 2.28, "polarisation_of_plasmon_and_onset": "along b", "lowest_plasmon_eV": 14.31, "interband_onset_eV": null, "reflectance_percent": {"450 nm": 51, "550 nm": 51, "633 nm": 53, "650 nm": 53}, "permittivity_at_633_nm": {"ε1": 2.5, "ε2": 22}, "dip_in_reflectance": {"wavelength_nm": 480, "reflectance_percent": 49}, "interband_ε2": {"0.5 eV": 49, "0.75 eV": 44, "1 eV": 35, "1.25 eV": 25, "1.5 eV": 22, "2 eV": 21, "3 eV": 17, "5 eV": 9.2}, "colour_CIELAB": {"L*": 77, "a*": 2, "b*": 1, "C*": 2}, "sunlight_absorbed_by_an_opaque_piece_percent": 44, "daylight_through_a_10_nm_film_percent": 23, "width_of_hyperbolic_range_eV": 0.0, "absorption_of_a_small_sphere_in_water_um2_per_um3": {"400 to 700 nm": 13, "700 to 1350 nm": 5.5}, "mean_interband_ε2_from_800_to_2500_nm": 34}, "ground_state": {"method": "r²SCAN", "program": "our DFT code", "energy_above_hull_meV_per_atom": 40, "magnetic_order_without_4f_moments": "none"}, "notes_on_the_results": {"notes": ["The free electrons' plasma energy is 3.14 eV (3.3 along a, 3.7 along b and 2.3 along c). The plasmon is given for light polarised along b, where the crystal conducts best. That polarisation's ε₁ first rises through zero at 1.55 eV, but with an ε₂ of 17 that is too damped to count as a plasmon. The lowest zero that is sharp, or has little loss, is the plasmon at 14.31 eV.", "For light polarised along b, the ε₂ of the transitions between bands is already over 1 at 0.3 eV, the lowest energy that is looked at, so no onset is given. A clear window, in which it stays under 1 just above the plasmon, is looked for only where the plasmon lies under 5 eV.", "At 633 nm, by axis, ε is −2.5 + 27i along a, 2.9 + 19i along b and 6.9 + 20i along c. Depending on the polarisation, it reflects 60% along a, 50% along b and 49% along c, a contrast of 11 points.", "The absorption of a small sphere of it in water has no strong, clear peak between 0.5 and 5 eV, but rises to 55 μm² per μm³ by 5 eV. The sphere's plasmon needs ε₁ near −3.5 and a small ε₂.", "From 0.49 eV to 1.55 eV, ε₁ is negative for one polarisation and positive for another, and that is the widest of several such stretches. But to count as hyperbolic it has to be larger in size than ε₂ in both, and no such range is 0.05 eV wide. Within that stretch it comes nearest at 0.68 eV, where ε is 0.58 + 37i along a, −33 + 59i along b and 20 + 46i along c."]}, "run_times": {"this_property": ["Our DFT code, r²SCAN single point with independent-particle optics (14 atoms, 288 k-points, 104 empty bands): 65 min on 4 vCPUs (AMD EPYC)."]}}